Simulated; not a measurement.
{"formula": "Ag2CdSiSe2S2", "space_group": "Fmm2", "property": "infrared spectrum", "method": {"name": "r²SCAN, from the harmonic vibrations at Γ and the Born charges", "program": "dft", "known_error": "In our tests of r²SCAN on 200 measured infrared and Raman lines of 41 crystals, half of the frequencies were within 1.6% and nine in ten within 7%, soft ones worst, but no intensity was compared with a measurement."}, "notes": ["By symmetry, the optical modes are 3A2, seen in Raman spectra alone; and 6A1 + 6B1 + 6B2, seen in both Raman and infrared spectra.", "Only a few kinds of bond are examined in naming a mode's motion, so it may also stretch others.", "The lines are at their harmonic, transverse frequencies. Stability away from Γ wasn't calculated. Intensities are areas, averaged over directions and for a mole of the formula as it's written. A relative one has the largest as 100, and is null where symmetry forbids the line. Brackets give the direction of the field that is absorbed. Only the main shares of the kinetic energy are given.", "The remaining notes are on the crystal's structure and ground state.", "r²SCAN puts Cu's and Ag's filled d levels too high, so such a compound's gap is typically 0.6 to 1.1 eV too narrow, and can close."], "structure": {"cell": {"a": 7.944, "b": 8.165, "c": 11.811}, "sites": [["Ag", "8b", 0.25, 0.25, 0], ["Cd", "4a", 0, 0, 0.2357], ["Si", "4a", 0, 0, 0.7329], ["Se", "8c", 0, 0.2212, 0.8516], ["S", "8d", 0.2168, 0, 0.6246]], "relaxed_in": "r²SCAN", "starting_structure": "a calculated one from the Open Quantum Materials Database"}, "values": {"infrared_active_lines": 18, "strongest_line_cm-1": 468, "its_intensity_km_per_mol": 652, "total_intensity_km_per_mol": 2173, "highest_polar_longitudinal_frequency_cm-1": 498, "lines": [{"frequency_cm-1": 31, "symmetry": "B2 (∥ b)", "relative_intensity": 0, "raman_active": true, "kinetic_energy": "Ag 52%, Cd 26%, Se 19%"}, {"frequency_cm-1": 31, "symmetry": "B1 (∥ a)", "relative_intensity": 0, "raman_active": true, "kinetic_energy": "Cd 48%, Ag 34%"}, {"frequency_cm-1": 45, "symmetry": "A2", "relative_intensity": null, "raman_active": true, "kinetic_energy": "Ag 83%"}, {"frequency_cm-1": 61, "symmetry": "B2 (∥ b)", "relative_intensity": 0, "raman_active": true, "kinetic_energy": "Ag 81%"}, {"frequency_cm-1": 65, "symmetry": "B1 (∥ a)", "relative_intensity": 0, "raman_active": true, "kinetic_energy": "Ag 89%"}, {"frequency_cm-1": 75, "symmetry": "A1 (∥ c)", "relative_intensity": 0, "raman_active": true, "kinetic_energy": "Cd 67%"}, {"frequency_cm-1": 123, "symmetry": "B1 (∥ a)", "relative_intensity": 18, "raman_active": true, "kinetic_energy": "Se 49%, Ag 32%"}, {"frequency_cm-1": 132, "symmetry": "A1 (∥ c)", "relative_intensity": 12, "raman_active": true, "kinetic_energy": "Ag 50%, Se 34%"}, {"frequency_cm-1": 134, "symmetry": "B2 (∥ b)", "relative_intensity": 18, "raman_active": true, "kinetic_energy": "Se 45%, Cd 24%, Ag 18%"}, {"frequency_cm-1": 158, "symmetry": "A2", "relative_intensity": null, "raman_active": true, "kinetic_energy": "Se 84%"}, {"frequency_cm-1": 174, "symmetry": "B2 (∥ b)", "relative_intensity": 9, "raman_active": true, "kinetic_energy": "Se 71%, Cd 25%"}, {"frequency_cm-1": 188, "symmetry": "A1 (∥ c)", "relative_intensity": 0, "raman_active": true, "kinetic_energy": "Se 85%"}, {"frequency_cm-1": 190, "symmetry": "B1 (∥ a)", "relative_intensity": 9, "raman_active": true, "kinetic_energy": "S 43%, Si 19%, Se 18%"}, {"frequency_cm-1": 234, "symmetry": "B2 (∥ b)", "relative_intensity": 8, "raman_active": true, "kinetic_energy": "S 78%"}, {"frequency_cm-1": 242, "symmetry": "B1 (∥ a)", "relative_intensity": 9, "raman_active": true, "kinetic_energy": "S 84%"}, {"frequency_cm-1": 253, "symmetry": "A1 (∥ c)", "relative_intensity": 4, "raman_active": true, "kinetic_energy": "S 73%, Se 24%"}, {"frequency_cm-1": 261, "symmetry": "A2", "relative_intensity": null, "raman_active": true, "kinetic_energy": "S 91%"}, {"frequency_cm-1": 310, "symmetry": "A1 (∥ c)", "relative_intensity": 4, "raman_active": true, "kinetic_energy": "S 66%, Se 16%, Si 16%"}, {"frequency_cm-1": 386, "symmetry": "B2 (∥ b)", "relative_intensity": 68, "raman_active": true, "kinetic_energy": "Si 85%", "motion": "stretches Si–Se"}, {"frequency_cm-1": 467, "symmetry": "A1 (∥ c)", "relative_intensity": 73, "raman_active": true, "kinetic_energy": "Si 64%, S 34%", "motion": "stretches Si–S"}, {"frequency_cm-1": 468, "symmetry": "B1 (∥ a)", "relative_intensity": 100, "raman_active": true, "kinetic_energy": "Si 62%, S 38%", "motion": "stretches Si–S"}]}, "ground_state": {"method": "r²SCAN", "program": "dft", "energy_above_hull_meV_per_atom": 38, "magnetic_order": "none"}, "notes_on_the_results": {"notes": ["The Born charges, as means over directions and each element's atoms, are 1.13 for Ag, 2.35 for Cd, 2.85 for Si, −1.74 for Se and −2.00 for S. A line's dipole needn't follow from the mean Born charges, since their principal values run from 1.59 to 2.79 for Cd, from −2.79 to −1.04 for Se and from −3.08 to −1.34 for S."]}, "run_times": {"this_property": ["r²SCAN DFPT Γ-point phonons, permittivity and Born charges with their ground state (8 atoms, 128 k-points, 432-point k-mesh for the density and further k-points of its own for the field's response): 88 s on 16 vCPUs (AMD EPYC)."]}}